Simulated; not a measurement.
{"formula": "MgMnIrO6", "space_group": "P-31c", "property": "band gap", "method": {"name": "HSE06, without phonons or spin–orbit coupling", "program": "dft", "known_error": "In our tests on 44 magnetic insulators of 3d metals, HSE06 missed the measured gap, mostly an edge of absorption, by 0.7 eV on average, and was usually too wide."}, "notes": ["Whether the gap is direct is judged in the zone of the magnetic cell, which is twice as large as the crystal's primitive cell and folds its bands.", "HSE06 with spin–orbit coupling isn't set up here for magnets.", "Spin–orbit coupling, which is left out, may change this gap.", "An atomic sphere holds only a third to three quarters of a 4d or 5d ion's spin.", "The remaining notes are on the crystal's structure and ground state.", "A non-collinear magnetic order, of which none was calculated, may be lower.", "The magnetic orders were compared without spin–orbit coupling, which is strong on Ir, and can change which is lowest.", "r²SCAN+U can choose the wrong magnetic order, or give one to a crystal that really has none."], "caution": "Some of these results are doubtful; see the notes after them.", "values": {"band_gap_eV": 0.71, "gap_type": "indirect", "least_direct_gap_eV": 0.81, "band_gap_with_spin_orbit_eV": null, "sizes_of_the_largest_moments_within_atomic_spheres_μB": {"Mn": 2.63, "Ir": 1.06, "O": 0.19}}, "structure": {"cell": {"a": 4.924, "c": 8.412}, "sites": [["Mg", "2c", "1/3", "2/3", 0.25], ["Mn", "2b", 0, 0, 0], ["Ir", "2d", "2/3", "1/3", 0.25], ["O", "12i", 0.0143, 0.3364, 0.6223]], "relaxed_in": "r²SCAN+U (U = 1.7 eV on Mn)", "starting_structure": "a calculated one from the Alexandria database"}, "ground_state": {"method": "r²SCAN+U", "program": "dft", "energy_above_hull_meV_per_atom": 152, "band_gap_eV": 0.0, "band_gap_with_spin_orbit_eV": 0.0, "magnetic_order": "antiferromagnetic"}, "notes_on_the_results": {"notes": ["HSE06 can hold up moments and open a false gap in a compound of a 4d or 5d metal that is really a metal, as many ruthenates and molybdates are.", "The structure was relaxed as a metal's, since r²SCAN+U leaves it no gap.", "The remaining notes are on the crystal's structure and ground state.", "In its magnetic order, a distortion shifts atoms by up to 0.01 Å, which is averaged out in the structure that is given.", "The crystal comes out as a metal with its U, which suits insulators: a U favours moments, and an order of charges or orbitals that would open a gap can be missed.", "Spin–orbit coupling takes the ground state's density of states at the Fermi level from 0.14 to 0.26 per eV per atom."]}, "run_times": {"this_property": ["HSE06 single point with band energies, 3 runs (36 atoms, 54 k-points, spin-polarised): from 2.6 min (bands at 5 k-points) to 3.0 min (bands at 10 k-points) on 32 vCPUs (Intel Xeon), summing to 8.6 min.", "PBEsol+U single point, 7 runs (36 atoms, 12 k-points, spin-polarised): 15 to 29 s each on 4 vCPUs (Intel Xeon), summing to 2.5 min.", "PBEsol+U search for the lowest filling of the orbitals (36 atoms, 12 k-points, spin-polarised, light settings): 2.0 min on 4 vCPUs (Intel Xeon).", "Together these used 4.9 vCPU-hours."]}}